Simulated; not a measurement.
{"reaction": "Rh(allyl)(CO)2 → Rh(CO)2 + allyl", "what": "Loss of allyl from (allyl)dicarbonylrhodium as a radical, in the gas", "ligands": {"allyl": "allyl", "CO": "carbonyl"}, "about": "Each species is calculated as one uncharged molecule in vacuum, in its lowest form found, whatever its form in a real solid, liquid or vapour. Molecules are chosen to fill series, and some have never been made.", "series": ["Loss of X from Rh(CO)2X as a radical, in the gas"], "method": {"program": "The DFT code, in Gaussian basis sets, with all electrons and scalar relativity (X2C).", "structures": "Shapes, conformers and spins were searched with the learned potential OrbMol-v2. The lowest few of each spin were then relaxed in PBE0-D3(BJ), which also gave the harmonic vibrations. That used x2c-TZVPPall on C and H, and the energies' basis on other atoms.", "energies": "Single points on those structures, each with a search for lower electronic states, in x2c-TZVPPall (quadruple zeta from K on) with added diffuse functions, and with no counterpoise correction. Open shells are unrestricted, and so is a singlet where that lowers it. Each species has the spin that is lowest in ωB97M-V, which is the main method. ωB97M(2) is a double hybrid. Its second-order term can fail badly for a partly filled d shell, above all in the first row.", "CCSD(T)": "On restricted Hartree–Fock orbitals, in x2c-TZVPPall, plus MP2's change on going to x2c-QZVPPall with added diffuse functions. Hf to Hg instead have cc-pwCVTZ-PP and cc-pwCVQZ-PP, with core potentials. The valence is correlated, with any shells just under it, and the rest is frozen. It isn't extrapolated to a complete basis. Where CCSD(T)'s reference wasn't Hartree–Fock's lowest determinant, both runs of MP2 kept that reference, by maximum overlap. ", "thermal_terms": "An ideal gas at 1 bar, of rigid rotors with PBE0-D3(BJ)'s unscaled harmonic vibrations. The entropy of modes under about 100 cm⁻¹ is damped by Grimme's formula. Only one conformer counts, so entropies and free energies of floppy molecules are rough. All the methods share these terms, and the spin–orbit shift.", "charges_and_bond_orders": "Intrinsic charges and spin populations come from the DFT code's own form of intrinsic atomic orbitals, and bond orders are Wiberg–Mayer indices in similar orbitals.", "spin_orbit_coupling": "Its shift is that of self-consistent two-component PBE0, in a triple-zeta basis with spin–orbit core potentials on heavy atoms. A light degenerate radical has its first-order lowering instead, and a free F, Cl or Br atom has its hydride's shift plus that lowering (an atom's from the DFT code's built-in PBE atom)."}, "check_against_measurements": "This reaction counts as unchecked, as the check had too few cases like it. On 30 measured transition metals' bond enthalpies (nearly all to F, Cl or methyl, and none of them to Zr or Hf), ωB97M-V is off by a mean of 18 kJ/mol (4.8%), and passes the marks that were set beforehand.", "check_of_the_search": "Of 139 random reactions that were searched again, with 2.5 times the effort and other random starts, 0 of 263 species and 2 of 32 saddles came out over 4 kJ/mol lower. The largest fall in a barrier was 41 kJ/mol (13%). The reaction enthalpies moved by a mean of 0.1 kJ/mol (0.04%). That leaves out 1 whose repeat hadn't ended.", "doubts": ["Some of these results are doubtful; see the notes after them."], "products_less_reactants": {"enthalpy_at_298_K_kJ_per_mol": {"ωB97M-V": 320.7, "PBE0-D3(BJ)": 311.3, "r²SCAN-D4": 308.8, "ωB97M(2)": 352.8, "CCSD(T)": 337.7}, "agreement": "The 5 values agree on its sign. They span 44 kJ/mol, or 14% of ωB97M-V's.", "its_parts_kJ_per_mol": {"ωB97M-V electronic energy": 333.3, "spin–orbit shift": -0.2, "PBE0-D3(BJ) zero-point energy": -15.8, "heating to 298 K": 3.4}, "PBE0-D3(BJ)_entropy_at_298_K_J_per_mol_K": 193, "ωB97M-V_Gibbs_energy_at_1_bar_kJ_per_mol": {"298 K": 263, "500 K": 223, "700 K": 182}, "D3(BJ)_dispersion's_part_of_PBE0's_value_kJ_per_mol": 11.2}, "the_broken_bond_in_PBE0-D3(BJ)": {"ligand": "allyl", "binds": "by 3 of its 3 possible donor atoms", "distances_Å": {"Rh–C": [2.173, 2.178, 2.178]}, "sum_of_those_bonds'_orders": 1.0, "ligand's_intrinsic_charge_e": -0.26, "ligand's_Bader_charge_e": -0.15, "electronic_energy_to_part_the_unrelaxed_fragments_kJ_per_mol": 370, "their_relaxation_afterwards_kJ_per_mol": {"the rest": -11, "the ligand": -34}}, "ceilings_on_the_rate": {"method": "A rough ceiling, as no path was searched: the equilibrium constant, times the rate at which the two products would rejoin if every collision of hard spheres 5 Å across did so, and at most kT/h. A barrier to rejoining, a change of spin or the need to line up makes the real rate lower, perhaps by powers of ten. It's the forward rate alone, in the high-pressure limit, so a small molecule at a reactor's pressure can be far slower, and a surface far faster. The rates aren't checked against measurements, and an error of 10 kJ/mol changes one 8-fold at 300 °C. The methods share their entropies, whose error can be tenfold too, and isn't in the spread.", "200 °C": {"log10_of_the_rate_per_s": {"ωB97M-V": -15.4, "PBE0-D3(BJ)": -14.3, "r²SCAN-D4": -14.0, "ωB97M(2)": -18.9, "CCSD(T)": -17.2}, "spread_across_methods_in_powers_of_ten": 4.9, "in_ωB97M-V": {"set_by": "the products' parting", "ΔH_kJ_per_mol": 320, "log10_of_the_prefactor_of_exp(−ΔH/RT)_per_s": 20.0}}, "300 °C": {"log10_of_the_rate_per_s": {"ωB97M-V": -9.2, "PBE0-D3(BJ)": -8.3, "r²SCAN-D4": -8.1, "ωB97M(2)": -12.1, "CCSD(T)": -10.7}, "spread_across_methods_in_powers_of_ten": 4.0, "in_ωB97M-V": {"set_by": "the products' parting", "ΔH_kJ_per_mol": 319, "log10_of_the_prefactor_of_exp(−ΔH/RT)_per_s": 19.9}}, "400 °C": {"log10_of_the_rate_per_s": {"ωB97M-V": -4.8, "PBE0-D3(BJ)": -4.1, "r²SCAN-D4": -3.9, "ωB97M(2)": -7.3, "CCSD(T)": -6.1}, "spread_across_methods_in_powers_of_ten": 3.4, "in_ωB97M-V": {"set_by": "the products' parting", "ΔH_kJ_per_mol": 318, "log10_of_the_prefactor_of_exp(−ΔH/RT)_per_s": 19.9}}}, "species": [{"species": "Rh(allyl)(CO)2", "name": "(allyl)dicarbonylrhodium", "formula": "C5H5O2Rh", "spin": "singlet", "spins_tried": ["singlet", "triplet"], "starts_relaxed": {"by the learned potential": 30, "by DFT, until clearly higher": 5}, "in_PBE0-D3(BJ)": {"bonds_to_the_centre": [{"ligand": "allyl", "count": 1, "binds": "by 3 of its 3 possible donor atoms", "distances_Å": {"Rh–C": [2.173, 2.178, 2.178]}, "sum_of_those_bonds'_orders": 1.0, "ligand's_intrinsic_charge_e": -0.26}, {"ligand": "CO", "count": 2, "distances_Å": {"Rh–C": 1.874}, "bond_order": 0.93, "relaxed_force_constant_N_per_m": 288, "ligand's_intrinsic_charge_e": -0.06}], "angles_degrees": {"C–Rh–C": [97], "C–Rh–allyl": [131, 132]}, "centre's_charge_e": {"intrinsic": 0.37, "Bader": 0.41}, "dipole_moment_D": 2.3, "highest_filled_level_eV": -6.64, "orbital_gap_eV": 4.95, "zero_point_energy_kJ_per_mol": 229.6, "entropy_at_298_K_J_per_mol_K": 391, "strongest_harmonic_infrared_bands_[cm⁻¹,km/mol]": [[498, 81], [572, 65], [939, 15], [2104, 1045], [2159, 726]], "atoms_Å": "Rh 0.000 0.000 0.000; C 1.249 -0.836 1.576; C 2.029 -0.650 0.425; C 1.629 -1.205 -0.800; H 1.489 -0.287 2.477; H 0.716 -1.772 1.724; H 2.775 0.138 0.422; H 1.122 -2.166 -0.819; H 2.158 -0.937 -1.704; C -1.234 0.884 1.099; O -1.976 1.426 1.771; C -0.794 0.462 -1.633; O -1.268 0.746 -2.629"}}, {"species": "Rh(CO)2", "name": "dicarbonylrhodium", "formula": "C2O2Rh", "spin": "doublet", "⟨S²⟩_in_ωB97M-V": 0.756, "starts_relaxed": {"by the learned potential": 16, "by DFT, until clearly higher": 6}, "in_PBE0-D3(BJ)": {"bonds_to_the_centre": [{"ligand": "CO", "count": 2, "distances_Å": {"Rh–C": 1.852}, "bond_order": 1.1, "relaxed_force_constant_N_per_m": 277, "ligand's_intrinsic_charge_e": -0.1}], "angles_degrees": {"C–Rh–C": [100]}, "centre's_charge_e": {"intrinsic": 0.19, "Bader": 0.28}, "centre's_intrinsic_spin_population": 0.61, "dipole_moment_D": 2.75, "highest_filled_level_eV": -6.34, "orbital_gap_eV": 3.27, "zero_point_energy_kJ_per_mol": 40.0, "entropy_at_298_K_J_per_mol_K": 326, "strongest_harmonic_infrared_bands_[cm⁻¹,km/mol]": [[301, 4], [458, 61], [483, 5], [2065, 1310], [2124, 434]], "atoms_Å": "Rh 0.000 0.000 0.000; C 1.160 1.246 -0.731; O 1.948 2.029 -0.992; C 0.567 0.034 1.763; O 1.051 0.195 2.785"}}, {"species": "allyl", "name": "allyl radical", "formula": "C3H5", "smiles": "[CH2]C=C", "spin": "doublet", "⟨S²⟩_in_ωB97M-V": 0.783}], "notes_on_the_results": {"doubts": ["The DFT code warned of allyl in CCSD(T) (reference not lowest), so that method's value is less sure."]}, "run_times": ["search over shapes, conformers and spins, with the learned potential OrbMol-v2, 3 runs (5 to 13 atoms): 16 to 64 s each on 4 vCPUs (AMD EPYC, Intel Xeon).", "PBE0-D3(BJ) relaxations and vibrations, in the DFT code (13 atoms): 369 s on 8 vCPUs (AMD EPYC).", "single points in four functionals, with PBE0's charges and bond orders, in the DFT code (13 atoms): 99 s on 8 vCPUs (AMD EPYC).", "PBE0-D3(BJ) relaxations and vibrations, in the DFT code, 2 runs (5 to 8 atoms): 36 to 636 s each on 4 vCPUs (AMD EPYC).", "single points in four functionals, with PBE0's charges and bond orders, in the DFT code, 2 runs (5 to 8 atoms): 14 to 73 s each on 4 vCPUs (AMD EPYC).", "PBE0 single points without and with spin–orbit coupling, in the DFT code, 3 runs (5 to 13 atoms): 6 to 27 s each on 4 vCPUs (AMD EPYC).", "CCSD(T) in a triple-zeta basis, and MP2 in a quadruple-zeta one, in the DFT code (13 atoms): 149 s on 16 vCPUs (AMD EPYC).", "CCSD(T) in a triple-zeta basis, and MP2 in a quadruple-zeta one, in the DFT code, 3 runs (5 to 8 atoms): 27 to 133 s each on 8 vCPUs (AMD EPYC).", "PBE0-D3(BJ) single points of the two unrelaxed fragments, in the DFT code (5 atoms): 6 s on 4 vCPUs (AMD EPYC)."]}